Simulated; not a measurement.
{"formula": "Sr2MnTe2F2", "space_group": "P-4m2", "property": "surface energy and band edges", "of": {"face": "(1 0 0)", "terminations": ["SrF (out of SrMnTeF), with SrTeF at 2.13 Å beneath it as cut", "MnTe (out of SrMnTeF), with SrTeF at 2.13 Å beneath it as cut"]}, "method": {"name": "r²SCAN on a slab", "program": "dft"}, "notes": ["The cut shares one plane's atoms unevenly between the two sides, and a face that ends in a whole plane can have very different values.", "The cut breaks 9.9 Sr–Te (3.47 Å), 4.9 Sr–F (2.51 Å) and 2.5 Mn–Te (2.72 Å) bonds per nm², for the two new faces together.", "The slab's two sides differ, so its energy and stress are their means, and any pair of numbers is in the order of the terminations.", "The slab is bare and stoichiometric. A learned potential (PET-OMat) chose its cut.", "The values leave out spin–orbit coupling.", "The remaining notes are on the crystal's structure and ground state.", "r²SCAN can choose the wrong magnetic order, or give one to a crystal that really has none."], "caution": "Some of these results are doubtful; see the notes after them.", "values": {"mean_surface_energy_J_per_m2": null, "ionisation_energy_eV": null, "electron_affinity_eV": null}, "structure": {"cell": {"a": 4.254, "c": 9.516}, "sites": [["Sr", "2g", 0, 0.5, 0.3603], ["Mn", "1a", 0, 0, 0], ["Te", "2g", 0, 0.5, 0.8216], ["F", "1c", 0.5, 0.5, 0.5], ["F", "1d", 0, 0, 0.5]], "relaxed_in": "r²SCAN", "starting_structure": "a calculated one from the Open Quantum Materials Database", "slab": {"atoms": 70, "thickness_A": 21.3, "surface_cell": {"a": 8.51, "b": 9.52, "gamma": 90.0}}}, "ground_state": {"method": "r²SCAN", "program": "dft", "energy_above_hull_meV_per_atom": 5, "magnetic_order": "antiferromagnetic"}, "notes_on_the_results": {"notes": ["As cut, the slab has an electric field inside, from a polar cut or from charge that passes between its sides, and it wasn't relaxed. Another termination of this face needn't have one. Such a field tilts a slab's levels, and makes its energy depend on its thickness. So its figures are unreliable, and none is given as a value.", "The remaining notes are on the crystal's structure and ground state.", "Without a U, the gap in r²SCAN of a compound with moments on an open d shell can be several times too narrow."], "on_the_method": {"known_error": "None applies, since it gives no value."}}, "run_times": {"this_property": ["The learned potential PET-OMat, first guess at the structure, which DFT may not use (14 atoms): 9 s on 4 vCPUs (AMD EPYC).", "The learned potential PET-OMat, screening and relaxations of candidate slabs, 5 runs (at most 96 atoms): from 41 s (1 face) to 3.0 min (12 faces) on 16 vCPUs (AMD EPYC), summing to 7.0 min.", "r²SCAN single point, 18 runs (spin-polarised): from 45 s (14 atoms, 136 k-points) to 19 min (70 atoms, 27 k-points, cell with vacuum) on 16 vCPUs (Intel Xeon), summing to 87 min.", "r²SCAN single point, 4 runs (spin-polarised): from 27 s (14 atoms, 48 k-points) to 73 s (28 atoms, 4 k-points, cell with vacuum) on 4 vCPUs (Intel Xeon), summing to 2.9 min.", "r²SCAN single point, 2 runs (112 atoms, spin-polarised, cell with vacuum): 15 min (21 k-points) and 24 min (27 k-points) on 32 vCPUs (Intel Xeon).", "r²SCAN relaxation in a fixed cell, 5 runs (spin-polarised, cell with vacuum): from 60 s (28 atoms, 6 k-points, 5 steps) to 14 min (70 atoms, 12 k-points, 5 steps) on 16 vCPUs (Intel Xeon), summing to 28 min.", "r²SCAN relaxation in a fixed cell, 2 runs (112 atoms, spin-polarised, cell with vacuum): 12 min (9 k-points, 8 steps) and 17 min (12 k-points, 6 steps) on 32 vCPUs (Intel Xeon).", "r²SCAN single point with band energies, 2 runs (spin-polarised, cell with vacuum): 3.9 min (42 atoms, 12 k-points, bands at 17 k-points) and 14 min (112 atoms, 8 k-points, bands at 9 k-points) on 16 vCPUs (Intel Xeon).", "r²SCAN single point with band energies (14 atoms, 32 k-points, bands at 1 k-point, spin-polarised): 20 s on 4 vCPUs (Intel Xeon).", "r²SCAN single point with band energies (112 atoms, 27 k-points, bands at 11 k-points, spin-polarised, cell with vacuum): 29 min on 32 vCPUs (Intel Xeon).", "HSE06 single point with band energies (14 atoms, 32 k-points, bands at 3 k-points, spin-polarised): 45 s on 16 vCPUs (AMD EPYC).", "HSE06 single point, 3 runs (spin-polarised, cell with vacuum): from 2.1 min (28 atoms, 4 k-points) to 27 min (70 atoms, 4 k-points) on 16 vCPUs (Intel Xeon), summing to 37 min.", "Together these used 100 vCPU-hours.", "These runs were for 5 cuts of its faces together."]}}